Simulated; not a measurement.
{"formula": "SrCu7F12", "space_group": "Im-3", "property": "magnetic ground state among collinear orders", "method": {"name": "r²SCAN", "program": "dft", "known_error": "On oxides and halides that come out as metals without a U in our tests, it told rightly whether a magnet has a net moment or is an antiferromagnet in 25 of 44, and gave moments to 32 of 38 that have no magnetic order. Its competing phases and elements may have used any of our builds. Put on one zero, their energies agreed within 0.13 meV per atom in nine of ten, but about one magnetic run in fifty ended in another state."}, "notes": ["The moments are spins alone, and a site's is that within a sphere whose radius is about 0.4 of its atom's shortest bond.", "A label such as Cu1 counts that element's sites, in the structure's order.", "Without a U, r²SCAN can turn an insulating oxide or halide with moments into a metal.", "r²SCAN can give a metal moments that are too large, or that the real one lacks, and can choose the wrong order."], "caution": "Some of these results are doubtful; see the notes after them.", "values": {"magnetic_order": "ferromagnetic", "kind_of_order_is_decided_in_this_method": true, "net_moment_μB_per_formula_unit": 3.0, "magnetisation_T": 0.15, "site_moments_μB": {"Cu1": 0.32, "Cu2": 0.41, "F": 0.04}, "spin_polarisation_at_fermi_level_percent": -100, "whole_band_gap_of_the_insulating_spin_eV": 1.47, "list_of_orders": [{"order": "parallel spins", "energy_meV_per_magnetic_atom": 0}, {"order": "spins opposed in 1/3 of the Cu1–Cu2 pairs at 3.38 Å and none of the Cu2–Cu2 pairs at 3.90 Å", "energy_meV_per_magnetic_atom": 8.3}, {"order": "spins opposed in 2/3 of the Cu1–Cu2 pairs at 3.38 Å and none of the Cu2–Cu2 pairs at 3.90 Å", "energy_meV_per_magnetic_atom": 16.8}, {"order": "spins opposed in all of the Cu1–Cu2 pairs at 3.38 Å and none of the Cu2–Cu2 pairs at 3.90 Å", "energy_meV_per_magnetic_atom": 25}]}, "structure": {"cell": {"a": 7.8}, "sites": [["Sr", "2a", 0, 0, 0], ["Cu", "6b", 0, 0.5, 0.5], ["Cu", "8c", 0.25, 0.25, 0.25], ["F", "24g", 0, 0.169, 0.3022]], "relaxed_in": "r²SCAN", "starting_structure": "a calculated one from the Alexandria database"}, "ground_state": {"method": "r²SCAN", "program": "dft", "energy_above_hull_meV_per_atom": 124}, "notes_on_the_results": {"notes": ["By their coarse meshes of k-points, the list's energies can be several meV off.", "The polarisation is averaged over about 0.1 eV, and is negative since it favours the minority spin.", "This is the lowest state found from 19 collinear starts. The list's distances and energies, per Cu, are from rougher runs with fewer k-points, on the structure relaxed from parallel spins. With the full k-points, and relaxed only where that promised a gain, the best other state lies 8.2 meV per Cu higher. The list leaves out further states, from +21 up.", "The Cu ions lie on a symmetry axis and, by a rough count from the net moment, may have their d level partly filled. Uniform strains that split it led to no clearly lower state, but no run started from a Jahn–Teller distortion that alternates from ion to ion. So r²SCAN could have missed a gap that needs such a distortion, or an order of the orbitals or charges.", "The ground state's Fermi level lies about 0.3 eV below a gap of about 0.6 eV, with 3 holes between them for every 20 atoms. It is a half-metal, with its gap in the majority spin."]}}